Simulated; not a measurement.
{"material": "amorphous Hf₉₄Nb₆ oxide", "family": "optical oxide films and glasses", "design": {"base": "Hf", "second": "Nb", "second_percent": 6, "third": null, "third_percent": 0, "fourth": null, "fourth_percent": 0}, "nominal_atomic_percent": {"Hf": 31.02, "Nb": 1.98, "O": 67.0}, "method": "One cell of this glass, which learned potentials quenched from the melt and DFT then relaxed. One cell's values scatter about the glass's. Springs kept the hot anions from pairing. So fast a quench leaves more disorder than a real glass has, and the composition may really crystallise or unmix. VASP then calculated the cells in r²SCAN+rVV10 at one k-point, without spin. A cell counts as relaxed if no force is over 0.15 eV/Å. A learned potential proposes how the ions follow a strain or a field, and directions in which it slides are pinned. That can leave one cell's modulus a fifth too high. The moduli are Voigt's averages, an upper bound. Neighbours are counted within 1.32 times the cation's usual distance to its three nearest anions, and their means are over the cations. The mean bond length averages each kind of bond's median. The formation energy is from the elements' crystals and molecules, whose runs had their own cutoff and k-meshes, with no correction. The electrons' responses are plain r²SCAN's. The spectrum is of independent electrons on a finer mesh, with the empty bands raised by HSE06's shift. Tauc's line is fitted where α is 30,000 to 200,000 per cm, and no gap is given where it ends well below the cells' lowest transitions. The index is at 633 nm, from ε∞ in a finite field, with that spectrum's dispersion.", "check_against_measurements": {"summary": "Against measurements on dense films and bulk glasses of oxides and oxynitrides, this method's mean error, and its root-mean-square error in a change, were: density 1% low and 5% (45 cases); Young's modulus 18% low and 21% (29 cases); index 1% high and 3% (34 cases); dielectric constant κ 3% low and 37% (76 cases); Tauc gap 13% low and 23% (31 cases, and 1 with no value). Over amorphous materials of all sorts, they were 1% high and 2% for 50 bond lengths, and 1% high and 13% for 53 coordination numbers. No formation energy or thermal conductivity was compared.", "properties": {"density": {"bar": "met", "least_change_taken_as_resolved": "12%"}, "Young's modulus": {"bar": "missed, with an error in a change of 21% (23% among films), against a bar of 11% and 64% for predicting no change", "least_change_taken_as_resolved": "26%"}, "refractive index": {"bar": "missed, with an error in a change of 4.1% among films, against a bar of 3.5% and 19% for predicting no change", "least_change_taken_as_resolved": "7%"}, "dielectric constant κ": {"bar": "missed, with an error in a change of 37% (45% among films), against a bar of 15% and 90% for predicting no change", "least_change_taken_as_resolved": "57%"}, "Tauc gap": {"bar": "missed, with an error in a change of 23%, against a bar of 9% and 39% for predicting no change", "least_change_taken_as_resolved": "26%"}, "mean bond length": {"bar": "missed, with an error in a change of 2.7% among films, against a bar of 2% and 22% for predicting no change", "least_change_taken_as_resolved": "4%"}, "mean coordination number": {"bar": "missed, with an error in a change of 13% (15% among films), against a bar of 10% and 69% for predicting no change", "least_change_taken_as_resolved": "17%"}}}, "atoms_in_the_cell": {"Hf": 31, "Nb": 2, "O": 67}, "density_g_per_cm3": 8.933, "youngs_modulus_gpa": 155.231, "mean_coordination": 6.394, "mean_bond_length_angstrom": 2.098, "formation_energy_ev_per_atom": -3.669, "static_dielectric_constant": 17.147, "refractive_index": 2.078, "tauc_gap_ev": 5.029, "bulk_modulus_gpa": 139.375, "shear_modulus_gpa": 59.052, "electronic_dielectric_constant": 4.188, "hse06_gap_between_levels_at_gamma_ev": 4.463, "failures": [], "structure_from_the_learned_potential": {"cubic_cell_side_angstrom": 10.82, "positions_angstrom": {"Hf": [[0.066, 9.06, 5.755], [4.946, 3.912, 4.741], [4.764, 9.896, 8.67], [6.635, 9.307, 0.8], [6.064, 4.907, 7.535], [0.222, 3.405, 6.421], [8.561, 4.404, 4.412], [0.709, 1.333, 0.303], [3.615, 7.379, 5.834], [10.449, 4.248, 1.379], [3.66, 9.584, 1.053], [5.989, 1.778, 10.249], [8.609, 0.769, 8.494], [2.224, 8.238, 8.458], [7.06, 4.714, 1.642], [7.374, 6.935, 9.581], [6.064, 9.788, 4.018], [8.448, 1.544, 1.668], [5.659, 1.278, 6.653], [9.052, 6.102, 7.018], [4.525, 6.429, 0.091], [1.414, 5.368, 8.925], [0.92, 0.408, 8.029], [7.578, 8.989, 6.963], [9.306, 3.79, 9.424], [3.361, 2.855, 8.862], [9.207, 7.676, 2.247], [10.158, 8.634, 9.86], [8.923, 0.726, 5.054], [3.277, 3.756, 1.321], [0.725, 10.005, 2.635]], "Nb": [[2.37, 2.001, 4.623], [1.704, 6.881, 2.801]], "O": [[10.123, 5.178, 5.451], [1.986, 8.67, 5.875], [5.415, 0.626, 4.82], [9.039, 3.402, 2.603], [5.396, 6.064, 9.119], [10.476, 0.066, 9.72], [9.4, 2.701, 5.292], [10.651, 8.756, 1.131], [2.206, 6.486, 7.441], [4.023, 2.406, 0.038], [9.355, 7.889, 6.208], [0.251, 4.497, 10.312], [3.854, 2.454, 5.733], [3.045, 4.734, 10.034], [6.568, 4.127, 3.603], [1.711, 1.743, 9.427], [7.747, 1.036, 6.692], [4.866, 10.671, 10.62], [7.855, 4.989, 8.557], [7.083, 7.141, 7.439], [7.487, 0.292, 0.393], [7.841, 0.907, 3.403], [1.979, 3.778, 7.672], [7.842, 2.407, 9.412], [0.008, 8.171, 3.642], [4.677, 5.482, 5.988], [7.604, 8.845, 2.586], [5.377, 3.37, 8.769], [7.843, 9.702, 5.109], [4.186, 1.165, 8.069], [1.172, 3.393, 4.568], [5.285, 10.24, 2.211], [8.544, 9.536, 8.637], [6.849, 2.762, 1.033], [10.431, 4.81, 7.889], [0.968, 7.253, 9.76], [1.921, 10.695, 0.973], [10.141, 2.251, 8.074], [10.041, 10.768, 6.771], [8.431, 8.115, 0.258], [6.468, 0.525, 8.733], [6.134, 3.227, 6.225], [4.12, 8.204, 7.607], [10.563, 10.542, 4.366], [3.594, 3.215, 3.282], [7.578, 5.208, 5.961], [1.332, 3.012, 1.435], [4.984, 4.794, 1.346], [10.304, 0.583, 1.839], [2.391, 8.623, 2.492], [9.321, 7.039, 8.909], [2.137, 0.516, 3.571], [8.719, 4.851, 0.349], [0.04, 6.046, 2.177], [2.698, 5.893, 1.545], [5.811, 9.916, 6.895], [9.798, 2.464, 0.246], [3.407, 8.298, 10.208], [4.953, 8.007, 1.282], [2.623, 10.223, 8.493], [8.325, 5.952, 2.92], [2.45, 6.333, 4.341], [0.413, 9.082, 7.998], [1.369, 1.508, 6.295], [4.916, 8.322, 4.69], [6.593, 6.33, 0.507], [6.221, 8.63, 9.674]]}}, "structure_relaxed_by_dft": {"cubic_cell_side_angstrom": 10.807, "positions_angstrom": {"Hf": [[0.058, 9.054, 5.756], [4.941, 3.896, 4.739], [4.754, 9.868, 8.675], [6.628, 9.279, 0.804], [6.06, 4.919, 7.508], [0.223, 3.392, 6.411], [8.542, 4.391, 4.408], [0.698, 1.344, 0.3], [3.622, 7.369, 5.816], [10.421, 4.249, 1.377], [3.655, 9.601, 1.06], [5.977, 1.772, 10.234], [8.599, 0.759, 8.497], [2.217, 8.224, 8.425], [7.036, 4.709, 1.644], [7.374, 6.901, 9.583], [6.073, 9.805, 4.009], [8.43, 1.537, 1.657], [5.662, 1.288, 6.677], [9.042, 6.09, 7.004], [4.515, 6.438, 0.1], [1.409, 5.351, 8.911], [0.917, 0.408, 8.014], [7.554, 8.968, 6.962], [9.292, 3.785, 9.405], [3.357, 2.842, 8.846], [9.2, 7.664, 2.238], [10.144, 8.626, 9.841], [8.903, 0.717, 5.049], [3.27, 3.751, 1.314], [0.719, 10.008, 2.635]], "Nb": [[2.385, 1.991, 4.622], [1.702, 6.882, 2.785]], "O": [[10.111, 5.165, 5.44], [1.98, 8.654, 5.879], [5.431, 0.657, 4.829], [9.015, 3.389, 2.594], [5.394, 6.035, 9.125], [10.458, 0.063, 9.712], [9.382, 2.69, 5.289], [10.648, 8.748, 1.121], [2.21, 6.465, 7.422], [4.019, 2.402, 0.038], [9.337, 7.882, 6.209], [0.239, 4.495, 10.298], [3.848, 2.458, 5.768], [3.03, 4.711, 10.027], [6.558, 4.126, 3.597], [1.712, 1.735, 9.414], [7.743, 1.035, 6.695], [4.873, 10.661, 10.611], [7.848, 4.977, 8.533], [7.071, 7.114, 7.441], [7.479, 0.281, 0.383], [7.817, 0.887, 3.391], [1.972, 3.765, 7.66], [7.834, 2.402, 9.405], [0.008, 8.171, 3.634], [4.681, 5.487, 5.966], [7.601, 8.839, 2.592], [5.372, 3.348, 8.728], [7.835, 9.692, 5.113], [4.185, 1.143, 8.095], [1.175, 3.375, 4.561], [5.276, 10.241, 2.213], [8.53, 9.512, 8.628], [6.834, 2.761, 1.023], [10.421, 4.801, 7.876], [0.975, 7.243, 9.738], [1.921, 10.715, 0.988], [10.138, 2.247, 8.068], [10.021, 10.758, 6.765], [8.431, 8.091, 0.261], [6.468, 0.513, 8.728], [6.15, 3.234, 6.206], [4.117, 8.193, 7.581], [10.548, 10.542, 4.366], [3.589, 3.197, 3.286], [7.563, 5.217, 5.944], [1.321, 3.027, 1.427], [4.973, 4.79, 1.347], [10.28, 0.583, 1.831], [2.384, 8.617, 2.47], [9.314, 7.026, 8.892], [2.14, 0.498, 3.572], [8.689, 4.854, 0.336], [0.041, 6.045, 2.167], [2.707, 5.895, 1.526], [5.801, 9.91, 6.899], [9.778, 2.472, 0.247], [3.418, 8.317, 10.178], [4.94, 8.017, 1.286], [2.611, 10.207, 8.47], [8.326, 5.937, 2.913], [2.45, 6.328, 4.326], [0.399, 9.068, 7.979], [1.374, 1.492, 6.29], [4.93, 8.324, 4.682], [6.575, 6.352, 0.538], [6.22, 8.603, 9.665]]}}, "run_times": ["melt and quench on the learned potential PET-MAD-S 1.6, 4 runs (100 atoms): 3,300 to 4,284 s each on 4 vCPUs (Intel Xeon).", "r²SCAN+rVV10 relaxation in VASP, 6 runs (100 atoms): 268 to 524 s each on 16 vCPUs (AMD EPYC, Intel Xeon).", "r²SCAN response to a field in VASP, 4 runs (100 atoms): 1,040 to 2,242 s each on 16 vCPUs (AMD EPYC, Intel Xeon).", "r²SCAN+rVV10 force constants in VASP, 4 runs (100 atoms): 522 to 935 s each on 16 vCPUs (AMD EPYC, Intel Xeon).", "r²SCAN+rVV10 elastic constants in VASP, 6 runs (100 atoms): 905 to 1,757 s each on 16 vCPUs (AMD EPYC, Intel Xeon).", "HSE06 levels in VASP, 4 runs (100 atoms): 203 to 335 s each on 16 vCPUs (AMD EPYC, Intel Xeon).", "r²SCAN optical spectrum in VASP, 4 runs (100 atoms): 559 to 708 s each on 16 vCPUs (AMD EPYC, Intel Xeon).", "melt and quench on the learned potential PET-MAD-S 1.6 (with VASP's single points, to correct its pressure), 2 runs (100 atoms): 9,085 to 9,542 s each on 4 vCPUs (AMD EPYC)."]}